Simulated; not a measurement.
{"formula": "CaYNi8C2", "space_group": "P6/mmm", "property": "plasma frequency and Fermi velocity", "method": {"name": "r²SCAN", "program": "The DFT code and BoltzTraP2 26.3.1", "known_error": "In our tests on 28 metals, its plasma frequencies missed the measured ones by 13% in the median and were mostly too high, most of all in the magnets Fe and FeSn, at 1.7 and 2.6 times the measured."}, "notes": ["BoltzTraP2 interpolated the bands from 1995 irreducible k-points. The sums over the Fermi surface are at 300 K, without spin–orbit coupling. The plasma frequency is Drude's, unscreened. All electrons are taken to have one mean free path λ, which isn't calculated. Correlations that make electrons heavier are left out."], "values": {"plasma_frequency_eV": 3.07, "rms_fermi_velocity_1e5_m_per_s": 2.24, "resistivity_times_mean_free_path_1e-16_ohm_m2": 13.3, "lowest_plasma_frequency_eV": 2.6, "highest_plasma_frequency_eV": 3.85, "resistivity_times_mean_free_path_along_best_axis_1e-16_ohm_m2": 8.8, "resistivity_times_mean_free_path_along_worst_axis_1e-16_ohm_m2": 17.8}, "structure": {"cell": {"a": 4.98, "c": 6.663}, "sites": [["Ca", "1a", 0, 0, 0], ["Y", "1b", 0, 0, 0.5], ["Ni", "2d", "1/3", "2/3", 0.5], ["Ni", "6i", 0.5, 0, 0.1956], ["C", "2c", "1/3", "2/3", 0]], "relaxed_in": "r²SCAN", "starting_structure": "a calculated one, made by putting other elements into a structure from the Materials Project or the Crystallography Open Database and relaxing it with the learned potential PET-OMat"}, "ground_state": {"method": "r²SCAN", "program": "dft", "energy_above_hull_meV_per_atom": 34, "magnetic_order": "none"}, "notes_on_the_results": {"notes": ["The plasma frequency is 2.60 eV in the ab plane and 3.85 along c, with a root mean square of 3.07. On their own k-mesh, these sums have 0.86 states per eV and atom at the Fermi level.", "The resistivity times λ is 17.8 × 10⁻¹⁶ Ω m² in the ab plane and 8.80 along c, with a harmonic mean of 13.3."]}, "run_times": {"this_property": ["r²SCAN single point with band energies (12 atoms, 384 k-points, bands at 56 k-points): 18 s on 4 vCPUs (AMD EPYC).", "r²SCAN single point with band energies, 9 runs (12 atoms, 384 k-points): from 11 s (bands at 126 k-points) to 30 s (bands at 998 k-points) on 16 vCPUs (AMD EPYC), summing to 2.9 min.", "BoltzTraP2, band interpolation and Boltzmann transport, 5 runs (12 atoms, 8 bands): from 3 s (56 irreducible k-points) to 35 s (1,995 irreducible k-points) on 4 vCPUs (AMD EPYC), summing to 55 s.", "Together these used 52 vCPU-minutes."]}}